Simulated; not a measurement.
{"formula": "CuInSnS4", "space_group": "Imma", "property": "effective masses", "method": {"name": "r²SCAN without spin–orbit coupling or phonons, as the bare bands' conductivity masses, averaged over each edge's carriers at 300 K", "program": "The DFT code and BoltzTraP2 26.3.1"}, "notes": ["A carrier's mass is the harmonic mean over directions.", "The distance to the next band is the least at one k-point, among the states within 0.1 eV of the edge.", "A density-of-states mass gives the effective density of states at 300 K, and can lie under the conductivity mass where a band isn't parabolic.", "Coordinates of k are in the reciprocal axes of the conventional cell.", "The remaining notes are on the crystal's structure and ground state.", "r²SCAN puts Cu's and Ag's filled d levels too high, so such a compound's gap is typically 0.6 to 1.1 eV too narrow, and can close."], "caution": "Some of these results are doubtful; see the notes after them.", "values": {"electron_mass_mₑ": 0.43, "electron_masses_by_direction_mₑ": {"along b": 0.34, "along c": 0.42, "along a": 0.6}, "electron_density_of_states_mass_mₑ": 0.39, "effective_density_of_conduction_states_at_300_K_per_cm3": 6.1e+18, "conduction_bottom_at": "Γ", "distance_to_the_next_conduction_band_eV": 0.0, "hole_mass_mₑ": 1.2, "hole_masses_by_direction_mₑ": {"along b": 0.94, "along a": 1.4, "along c": 1.5}, "hole_density_of_states_mass_mₑ": 4.9, "effective_density_of_valence_states_at_300_K_per_cm3": 2.7e+20, "valence_top_at": "near k = (0.49, 0, 0)", "distance_to_the_next_valence_band_eV": 0.0}, "structure": {"cell": {"a": 7.462, "b": 7.426, "c": 10.51}, "sites": [["Cu", "4e", 0, 0.25, 0.6164], ["In", "4a", 0, 0, 0], ["Sn", "4c", 0.25, 0.25, 0.25], ["S", "8h", 0, 0.0054, 0.2512], ["S", "8i", 0.2446, 0.25, 0.0065]], "relaxed_in": "r²SCAN", "starting_structure": "a calculated one from the Materials Project"}, "ground_state": {"method": "r²SCAN", "program": "dft", "energy_above_hull_meV_per_atom": 0, "magnetic_order": "none"}, "notes_on_the_results": {"notes": ["The gap of these bands, 0.70 eV, is well under HSE06's with spin–orbit coupling, 1.31, so their edges may be other states than the real ones, or have other shapes."], "on_the_method": {"known_error": "These bands' gap is far from HSE06's, which our tests don't cover, and a light band's mass can then be off by a factor of two or more."}}, "run_times": {"this_property": ["r²SCAN single point with band energies, 2 runs (14 atoms, 72 k-points): 15 s (bands at 1 k-point) and 33 s (bands at 38 k-points) on 4 vCPUs (AMD EPYC).", "r²SCAN single point with band energies, 5 runs (14 atoms, 72 k-points): from 16 s (bands at 320 k-points) to 28 s (bands at 242 k-points) on 16 vCPUs (AMD EPYC), summing to 1.9 min.", "BoltzTraP2, band interpolation and Boltzmann transport (14 atoms, 8 bands, 770 irreducible k-points): 20 s on 4 vCPUs (Intel Xeon).", "Together these used 35 vCPU-minutes."]}}